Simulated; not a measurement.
{"formula": "Ag3V4O12", "space_group": "P1", "property": "electric field gradients and quadrupole couplings", "method": {"name": "r²SCAN", "program": "dft", "known_error": "In our tests on 74 crystals, none a known magnet or with a U, 83 quadrupole couplings lay typically 10% from the measured ones, but small ones can be far off, and in four salts with nearly degenerate d orbitals Fe's Mössbauer splittings were mostly 1.6 to 3 times too large."}, "notes": ["The gradients are for atoms at rest. Vzz is the tensor's principal value of largest size. A coupling is the size of eQVzz/h, for the isotope's tabulated quadrupole moment Q (Stone, IAEA, INDC(NDS)-0833, 2021). A site's number counts its element's sites in the structure's order.", "The gradients are those of the magnetic state, whose order, uneven filling of the orbitals or slight distortion can give a site a gradient or an asymmetry that the structure's symmetry forbids. Where it makes a site's atoms differ, the largest is given. An NQR line leaves out the hyperfine field of that order, which would split it.", "The remaining notes are on the crystal's structure and ground state.", "r²SCAN can choose the wrong magnetic order, or give one to a crystal that really has none."], "caution": "Some of these results are doubtful; see the notes after them.", "structure": {"cell": {"a": 7.08, "b": 8.68, "c": 8.803, "alpha": 75.32, "beta": 81.4, "gamma": 68.64}, "sites": [["Ag", "1a", 0, 0, 0], ["Ag", "1a", -0.0078, 0.1626, 0.577], ["Ag", "1a", 0.3493, 0.2534, 0.1805], ["Ag", "1a", 0.4299, 0.6233, 0.0862], ["Ag", "1a", 0.5087, 0.9981, 0.9796], ["Ag", "1a", 0.923, 0.6231, 0.0894], ["V", "1a", 0.109, 0.5496, 0.4524], ["V", "1a", 0.126, 0.3588, 0.8313], ["V", "1a", 0.2312, 0.8904, 0.3429], ["V", "1a", 0.2482, 0.6936, 0.7204], ["V", "1a", 0.6096, 0.5536, 0.448], ["V", "1a", 0.6242, 0.3591, 0.829], ["V", "1a", 0.7264, 0.8952, 0.3476], ["V", "1a", 0.7481, 0.6953, 0.719], ["O", "1a", 0.0328, 0.6251, 0.6992], ["O", "1a", 0.0863, 0.3896, 0.019], ["O", "1a", 0.157, 0.0966, 0.3213], ["O", "1a", 0.1801, 0.8869, 0.6063], ["O", "1a", 0.2015, 0.7246, 0.9041], ["O", "1a", 0.1545, 0.5222, 0.2663], ["O", "1a", 0.1658, 0.3569, 0.5638], ["O", "1a", 0.2073, 0.1484, 0.8602], ["O", "1a", 0.2801, 0.867, 0.1475], ["O", "1a", 0.3248, 0.6182, 0.473], ["O", "1a", 0.3602, 0.4138, 0.7783], ["O", "1a", 0.501, 0.8234, 0.3858], ["O", "1a", 0.5306, 0.6264, 0.7022], ["O", "1a", 0.5628, 0.3861, 0.017], ["O", "1a", 0.6224, 0.099, 0.3152], ["O", "1a", 0.6867, 0.8821, 0.5992], ["O", "1a", 0.7018, 0.7327, 0.9021], ["O", "1a", 0.6548, 0.524, 0.2658], ["O", "1a", 0.6846, 0.3611, 0.566], ["O", "1a", 0.7265, 0.1485, 0.8553], ["O", "1a", 0.7798, 0.8649, 0.151], ["O", "1a", 0.8281, 0.6184, 0.4718], ["O", "1a", 0.8564, 0.4209, 0.79], ["O", "1a", 0.9979, 0.8361, 0.3825]], "relaxed_in": "r²SCAN", "starting_structure": "a calculated one from the Materials Project"}, "values": {"sites": {"Ag1": {"Vzz_1e21_V_per_m2": 7.46, "asymmetry": 0.37}, "Ag2": {"Vzz_1e21_V_per_m2": -7.61, "asymmetry": 0.55}, "Ag3": {"Vzz_1e21_V_per_m2": 7.44, "asymmetry": 0.33}, "Ag4": {"Vzz_1e21_V_per_m2": -3.85, "asymmetry": 0.69}, "Ag5": {"Vzz_1e21_V_per_m2": 7.08, "asymmetry": 0.45}, "Ag6": {"Vzz_1e21_V_per_m2": -5.51, "asymmetry": 0.7}, "V1": {"Vzz_1e21_V_per_m2": 4.87, "asymmetry": 0.46, "Vzz_axis": "at 68° to its shortest bond (to O)", "isotope": "51V", "quadrupole_coupling_size_MHz": 6.13, "highest_NQR_line_MHz": 1.28}, "V2": {"Vzz_1e21_V_per_m2": 4.02, "asymmetry": 0.38, "Vzz_axis": "at 67° to its shortest bond (to O)", "isotope": "51V", "quadrupole_coupling_size_MHz": 5.05, "highest_NQR_line_MHz": 1.07}, "V3": {"Vzz_1e21_V_per_m2": 4.73, "asymmetry": 0.66, "Vzz_axis": "at 73° to its shortest bond (to O)", "isotope": "51V", "quadrupole_coupling_size_MHz": 5.95, "highest_NQR_line_MHz": 1.21}, "V4": {"Vzz_1e21_V_per_m2": 4.01, "asymmetry": 0.51, "Vzz_axis": "at 70° to its shortest bond (to O)", "isotope": "51V", "quadrupole_coupling_size_MHz": 5.04, "highest_NQR_line_MHz": 1.05}, "V5": {"Vzz_1e21_V_per_m2": -5.0, "asymmetry": 0.78, "Vzz_axis": "at 58° to its shortest bond (to O)", "isotope": "51V", "quadrupole_coupling_size_MHz": 6.28, "highest_NQR_line_MHz": 1.26}, "V6": {"Vzz_1e21_V_per_m2": 3.44, "asymmetry": 0.65, "Vzz_axis": "at 60° to its shortest bond (to O)", "isotope": "51V", "quadrupole_coupling_size_MHz": 4.33, "highest_NQR_line_MHz": 0.886}, "V7": {"Vzz_1e21_V_per_m2": 3.5, "asymmetry": 0.89, "Vzz_axis": "at 72° to its shortest bond (to O)", "isotope": "51V", "quadrupole_coupling_size_MHz": 4.4, "highest_NQR_line_MHz": 0.863}, "V8": {"Vzz_1e21_V_per_m2": 4.7, "asymmetry": 0.99, "isotope": "51V", "quadrupole_coupling_size_MHz": 5.91, "highest_NQR_line_MHz": 1.13}, "O1": {"Vzz_1e21_V_per_m2": 4.56, "asymmetry": 0.32, "isotope": "17O", "quadrupole_coupling_size_MHz": 2.82, "highest_NQR_line_MHz": 0.83}, "O2": {"Vzz_1e21_V_per_m2": -4.55, "asymmetry": 0.96, "isotope": "17O", "quadrupole_coupling_size_MHz": 2.82, "highest_NQR_line_MHz": 0.75}, "O3": {"Vzz_1e21_V_per_m2": 3.29, "asymmetry": 0.19, "isotope": "17O", "quadrupole_coupling_size_MHz": 2.03, "highest_NQR_line_MHz": 0.606}, "O4": {"Vzz_1e21_V_per_m2": -1.77, "asymmetry": 0.66, "isotope": "17O", "quadrupole_coupling_size_MHz": 1.09, "highest_NQR_line_MHz": 0.306}, "O5": {"Vzz_1e21_V_per_m2": 3.52, "asymmetry": 0.77, "isotope": "17O", "quadrupole_coupling_size_MHz": 2.18, "highest_NQR_line_MHz": 0.598}, "O6": {"Vzz_1e21_V_per_m2": 3.86, "asymmetry": 0.82, "isotope": "17O", "quadrupole_coupling_size_MHz": 2.39, "highest_NQR_line_MHz": 0.652}, "O7": {"Vzz_1e21_V_per_m2": 2.38, "asymmetry": 0.44, "isotope": "17O", "quadrupole_coupling_size_MHz": 1.47, "highest_NQR_line_MHz": 0.426}, "O8": {"Vzz_1e21_V_per_m2": -4.17, "asymmetry": 0.66, "isotope": "17O", "quadrupole_coupling_size_MHz": 2.58, "highest_NQR_line_MHz": 0.722}, "O9": {"Vzz_1e21_V_per_m2": 3.46, "asymmetry": 0.34, "isotope": "17O", "quadrupole_coupling_size_MHz": 2.14, "highest_NQR_line_MHz": 0.629}, "O10": {"Vzz_1e21_V_per_m2": 4.54, "asymmetry": 0.25, "isotope": "17O", "quadrupole_coupling_size_MHz": 2.81, "highest_NQR_line_MHz": 0.832}, "O11": {"Vzz_1e21_V_per_m2": 5.11, "asymmetry": 0.78, "isotope": "17O", "quadrupole_coupling_size_MHz": 3.16, "highest_NQR_line_MHz": 0.867}, "O12": {"Vzz_1e21_V_per_m2": 4.48, "asymmetry": 0.47, "isotope": "17O", "quadrupole_coupling_size_MHz": 2.77, "highest_NQR_line_MHz": 0.8}, "O13": {"Vzz_1e21_V_per_m2": 4.7, "asymmetry": 0.16, "isotope": "17O", "quadrupole_coupling_size_MHz": 2.91, "highest_NQR_line_MHz": 0.868}, "O14": {"Vzz_1e21_V_per_m2": -4.33, "asymmetry": 0.79, "isotope": "17O", "quadrupole_coupling_size_MHz": 2.68, "highest_NQR_line_MHz": 0.734}, "O15": {"Vzz_1e21_V_per_m2": 3.56, "asymmetry": 0.65, "isotope": "17O", "quadrupole_coupling_size_MHz": 2.21, "highest_NQR_line_MHz": 0.618}, "O16": {"Vzz_1e21_V_per_m2": 2.02, "asymmetry": 0.9, "isotope": "17O", "quadrupole_coupling_size_MHz": 1.25, "highest_NQR_line_MHz": 0.336}, "O17": {"Vzz_1e21_V_per_m2": 3.58, "asymmetry": 0.92, "isotope": "17O", "quadrupole_coupling_size_MHz": 2.21, "highest_NQR_line_MHz": 0.593}, "O18": {"Vzz_1e21_V_per_m2": -4.61, "asymmetry": 0.9, "isotope": "17O", "quadrupole_coupling_size_MHz": 2.85, "highest_NQR_line_MHz": 0.768}, "O19": {"Vzz_1e21_V_per_m2": 3.3, "asymmetry": 0.62, "isotope": "17O", "quadrupole_coupling_size_MHz": 2.05, "highest_NQR_line_MHz": 0.576}, "O20": {"Vzz_1e21_V_per_m2": -4.13, "asymmetry": 0.57, "isotope": "17O", "quadrupole_coupling_size_MHz": 2.56, "highest_NQR_line_MHz": 0.726}, "O21": {"Vzz_1e21_V_per_m2": 3.21, "asymmetry": 0.45, "isotope": "17O", "quadrupole_coupling_size_MHz": 1.99, "highest_NQR_line_MHz": 0.574}, "O22": {"Vzz_1e21_V_per_m2": 4.89, "asymmetry": 0.54, "isotope": "17O", "quadrupole_coupling_size_MHz": 3.03, "highest_NQR_line_MHz": 0.864}, "O23": {"Vzz_1e21_V_per_m2": 4.94, "asymmetry": 0.58, "isotope": "17O", "quadrupole_coupling_size_MHz": 3.06, "highest_NQR_line_MHz": 0.866}, "O24": {"Vzz_1e21_V_per_m2": 4.86, "asymmetry": 0.33, "isotope": "17O", "quadrupole_coupling_size_MHz": 3.01, "highest_NQR_line_MHz": 0.884}}}, "ground_state": {"method": "r²SCAN", "program": "dft", "energy_above_hull_meV_per_atom": 31, "magnetic_order": "ferrimagnetic"}, "notes_on_the_results": {"notes": ["By Löwdin's projections, V1's d orbitals hold 3.23 electrons, and dxy + dx²−y² − (dxz + dyz)/2 − dz² is +0.09, with z along the axis of Vzz; V3's d orbitals hold 3.23 electrons, and dxy + dx²−y² − (dxz + dyz)/2 − dz² is +0.08, with z along the axis of Vzz; V5's d orbitals hold 3.23 electrons, and dxy + dx²−y² − (dxz + dyz)/2 − dz² is −0.17, with z along the axis of Vzz. These counts move charge from anions to cations, so they compare only between sites with like neighbours, and to about 0.03 electron. A positive imbalance makes Vzz more positive, but uneven p orbitals, which aren't counted, often outweigh it.", "Where the asymmetry is near 1, Vzz's sign and axis say little.", "The remaining notes are on the crystal's structure and ground state.", "Its opposed Ag moments are equal, as in an antiferromagnet, and it counts as ferrimagnetic only because no symmetry relates their sites.", "Without a U, the gap in r²SCAN of a compound with moments on an open d shell can be several times too narrow."]}, "run_times": {"this_property": ["r²SCAN single point with electric field gradients (38 atoms, 216 k-points, spin-polarised): 10 min on 16 vCPUs (Intel Xeon).", "r²SCAN single point (38 atoms, 216 k-points, spin-polarised): 17 min on 16 vCPUs (Intel Xeon).", "Together these used 7.2 vCPU-hours."]}}